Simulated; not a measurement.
{"formula": "La2Ir3GaGe4", "space_group": "P-4m2", "property": "Bader charges", "method": {"name": "r²SCAN, with Bader's analysis of the density", "program": "our DFT code", "known_error": "In our tests on over 100 crystals, our DFT code's and VASP's mean charges of an element differed by 0.01 e in the median, and by about 0.3 e at most, in perchlorates, where our DFT code's match a calculation with all the electrons."}, "notes": ["Sites are numbered by element in the order of the structure's list, and are given only where an element's atoms differ by 0.05 e or more.", "A Bader charge is not an oxidation state: in a salt it's usually smaller, and in an alloy it also counts how the atoms share the space.", "Our own script averages the atoms' charges, and gives any maximum of the density on a bond between two like atoms of a non-metal or metalloid to those atoms.", "Electrons between the atoms, as in an electride, count as an atom's unless the density has a maximum there.", "The values leave out spin–orbit coupling."], "values": {"mean_charges_e": {"La": 1.6, "Ir": -1.23, "Ga": 0.15, "Ge": 0.08}, "charges_of_unlike_sites_e": {"Ir1": -1.12, "Ir2": -1.29, "Ge1": 0.28, "Ge2": 0.28, "Ge3": -0.11}, "mean_basin_volumes_Å3": {"La": 20.8, "Ir": 23.1, "Ga": 16.2, "Ge": 16.1}}, "structure": {"cell": {"a": 4.342, "c": 10.156}, "sites": [["La", "2g", 0, 0.5, 0.2546], ["Ir", "1a", 0, 0, 0], ["Ir", "2g", 0, 0.5, 0.6202], ["Ga", "1b", 0.5, 0.5, 0], ["Ge", "1c", 0.5, 0.5, 0.5], ["Ge", "1d", 0, 0, 0.5], ["Ge", "2g", 0, 0.5, 0.8605]], "relaxed_in": "r²SCAN", "starting_structure": "a calculated one from the Alexandria database"}, "ground_state": {"method": "r²SCAN", "program": "our DFT code", "energy_above_hull_meV_per_atom": 79, "magnetic_order": "none"}, "run_times": {"this_property": ["Our DFT code, r²SCAN single point with Bader charges (10 atoms, 486 k-points): 51 s on 4 vCPUs (AMD EPYC)."]}}